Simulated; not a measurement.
{"formula": "Ca2Au3ZnSn4", "space_group": "P-4m2", "property": "Mössbauer parameters", "of": {"nucleus": "119Sn"}, "method": {"name": "r²SCAN", "program": "dft", "known_error": "In our tests its isomer shifts missed 27 measured ones by 0.12 mm/s on average, and its splittings were typically a quarter off, and too large for tin(II)."}, "notes": ["The parameters are for atoms at rest. Velocities are for the γ ray of 23.87 keV. The splitting has the sign of eQVzz, for the excited level's tabulated quadrupole moment Q of −132 mb (Stone, IAEA, INDC(NDS)-0833, 2021). A site's number counts its element's sites in the structure's order.", "The isomer shift is against CaSnO₃ or SnO₂, from the density at the nucleus by a straight line that is fitted to the measured shifts of 27 sites. How well it ranks similar crystals hasn't been tested.", "Spin–orbit coupling is left out, which can move the gradients at and beside Au and Sn. In our tests it moved some heavy elements' by next to nothing, and Bi's in Bi₂Se₃ by over half.", "The remaining notes are on the crystal's structure and ground state.", "r²SCAN puts grey tin, the reference for Sn, about 0.1 eV per atom too far below white tin, the metal (against the real difference in Mehl et al., arXiv:2010.07168). So a metal's formation energy can be about 0.1 eV too high for each Sn atom, as our fit to measured intermetallics also finds, with a wide scatter. That changes its energy above the hull only where elemental Sn is a competing phase."], "values": {"sites": {"Sn1": {"isomer_shift_mm_per_s": 2.15, "quadrupole_splitting_mm_per_s": 0.88, "Vzz_1e21_V_per_m2": -10.7, "asymmetry": 0, "Vzz_axis": "along c"}, "Sn2": {"isomer_shift_mm_per_s": 2.14, "quadrupole_splitting_mm_per_s": 0.89, "Vzz_1e21_V_per_m2": -10.7, "asymmetry": 0, "Vzz_axis": "along c"}, "Sn3": {"isomer_shift_mm_per_s": 1.73, "quadrupole_splitting_mm_per_s": 0.38, "Vzz_1e21_V_per_m2": -4.2, "asymmetry": 0.79, "Vzz_axis": "along c (towards a neighbouring Au)"}}, "mean_isomer_shift_mm_per_s": 1.94}, "structure": {"cell": {"a": 4.434, "c": 12.031}, "sites": [["Ca", "2g", 0, 0.5, 0.2417], ["Au", "1a", 0, 0, 0], ["Au", "2g", 0, 0.5, 0.647], ["Zn", "1b", 0.5, 0.5, 0], ["Sn", "1c", 0.5, 0.5, 0.5], ["Sn", "1d", 0, 0, 0.5], ["Sn", "2g", 0, 0.5, 0.8664]], "relaxed_in": "r²SCAN", "starting_structure": "a calculated one from the Alexandria database"}, "ground_state": {"method": "r²SCAN", "program": "dft", "energy_above_hull_meV_per_atom": 55, "magnetic_order": "none"}, "notes_on_the_results": {"notes": ["By Löwdin's projections, Sn1's valence shell holds 1.54 s and 2.87 p electrons, of which the p orbital along the axis of Vzz holds 1.15 electrons, and the two across it 0.86 each on average; Sn2's valence shell holds 1.54 s and 2.88 p electrons, of which the p orbital along the axis of Vzz holds 1.15 electrons, and the two across it 0.86 each on average; Sn3's valence shell holds 1.54 s and 3.50 p electrons, of which the p orbital along the axis of Vzz holds 1.17 electrons, and the two across it 1.16 each on average. These counts move charge from anions to cations, so they compare only between sites with like neighbours, and to about 0.03 electron. In our tests such counts followed large changes of a gradient, but not always those of about 10%. In a few test crystals an s electron was worth about +3.6 mm/s of shift, and a p electron −0.4."]}, "run_times": {"this_property": ["r²SCAN single point with electric field gradients (10 atoms, 1,690 k-points): 72 s on 16 vCPUs (Intel Xeon).", "r²SCAN single point with electric field gradients (10 atoms, 784 k-points): 36 s on 4 vCPUs (AMD EPYC).", "r²SCAN single point (10 atoms, 384 k-points): 81 s on 4 vCPUs (Intel Xeon).", "Together these used 27 vCPU-minutes."]}}